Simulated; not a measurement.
{"formula": "MnRuP", "space_group": "Pm", "property": "relaxed structure and formation energy", "method": {"name": "r²SCAN", "program": "dft", "known_error": "On magnetic metals in our tests, it missed measured formation enthalpies by 0.08 eV per atom and volumes by 2% on average. Its competing phases and elements may have used any of our builds. Put on one zero, their energies agreed within 0.13 meV per atom in nine of ten, but about one magnetic run in fifty ended in another state."}, "notes": ["A learned potential took the relaxation's first steps, and DFT finished it. No distortion of lower symmetry was looked for, except any that an order of spins or orbitals brings, so the crystal may be unstable against one.", "The hull is built from a list of measured and predicted phases of these elements, in the same method. Most of those were relaxed by a learned potential and then loosely by DFT, which in a few left the potential's cell as it was.", "In our tests the cohesive energies of 22 transition metals missed by 0.4 eV per atom on average, and a compound carries its elements' errors in proportion.", "The states at the Fermi level are averaged over about 0.1 eV.", "A label such as Mn1 counts that element's sites, in the structure's order.", "r²SCAN can give a metal moments that are too large, or that the real one lacks, and can choose the wrong order.", "r²SCAN's large moments on Mn made several metals' volumes over 5% too large in our tests."], "structure": {"cell": {"a": 5.997, "b": 3.521, "c": 6.057, "beta": 114.69}, "sites": [["Mn", "1a", 0, 0, 0], ["Mn", "1a", 0.2378, 0, 0.5279], ["Mn", "1a", 0.5046, 0, 0.2699], ["Ru", "1b", 0.3515, 0.5, 0.9181], ["Ru", "1b", 0.6326, 0.5, 0.6346], ["Ru", "1b", 0.8522, 0.5, 0.2844], ["P", "1a", 0.6012, 0, 0.9216], ["P", "1a", 0.9025, 0, 0.5929], ["P", "1b", 0.2358, 0.5, 0.2623]], "relaxed_in": "r²SCAN", "before_relaxation": {"source": "a calculated one from the Open Quantum Materials Database", "space_group": "P-62m", "cell": {"a": 5.75, "c": 3.751}, "sites": [["Mn", "3f", 0.2534, 0, 0], ["Ru", "3g", 0.5966, 0, 0.5], ["P", "1b", 0, 0, 0.5], ["P", "2c", "1/3", "2/3", 0]]}}, "values": {"formation_energy_eV_per_atom": -0.427, "energy_above_hull_meV_per_atom": 250, "cohesive_energy_eV_per_atom": 4.73, "band_gap_eV": 0.0, "states_at_fermi_level_per_eV_per_atom": 0.45, "unenhanced_sommerfeld_coefficient_mJ_per_K2_per_mol_of_atoms": 1.05, "density_g_per_cm3": 8.02, "volume_Å3_per_atom": 12.91, "magnetic_order": "antiferromagnetic", "kind_of_order_is_decided_in_this_method": true, "net_moment_μB_per_formula_unit": 0.0, "dimensions_of_bonding": 3, "is_polar": true, "nearest_neighbours_Å": {"Mn–P": 2.2, "Ru–P": 2.31}, "neighbours": {"Mn1": "4 P (1 at 2.24, 1 at 2.28 and 2 at 2.40 Å), 2 Mn at 2.77 and 2.91 Å and 6 Ru (2 at 2.85, 2 at 2.94 and 2 at 2.96 Å)", "Mn2 and Mn3": "4 P at 2.20 to 2.47 Å, 2 Mn at 2.66 to 2.91 Å and 6 Ru at 2.62 to 2.80 Å [MnP₄ tetrahedron, uneven bonds, angles 95 to 117°]", "Ru1": "5 P (2 at 2.31, 1 at 2.46 and 2 at 3.13 Å), 6 Mn (2 at 2.62, 2 at 2.79 and 2 at 2.94 Å) and 2 Ru at 2.86 and 2.89 Å [1 more P at 3.74 Å]", "Ru2": "5 P (2 at 2.47, 1 at 2.50 and 2 at 2.54 Å), 6 Mn (2 at 2.67, 2 at 2.80 and 2 at 2.96 Å) and 2 Ru at 2.86 and 2.93 Å", "Ru3": "5 P (1 at 2.36, 2 at 2.49 and 2 at 2.73 Å), 6 Mn (2 at 2.70, 2 at 2.79 and 2 at 2.85 Å) and 2 Ru at 2.89 and 2.93 Å", "P1": "3 Mn (1 at 2.24, 1 at 2.41 and 1 at 2.47 Å) and 6 Ru (2 at 2.31, 2 at 2.54 and 2 at 2.73 Å)", "P2": "3 Mn (1 at 2.20, 1 at 2.28 and 1 at 2.37 Å) and 6 Ru (2 at 2.47, 2 at 2.49 and 2 at 3.13 Å)", "P3": "3 Ru (1 at 2.36, 1 at 2.46 and 1 at 2.50 Å) and 6 Mn (2 at 2.37, 2 at 2.38 and 2 at 2.40 Å)"}, "lowest_mixture_of_other_formulas": [{"formula": "Ru3P2", "space_group": "P-3m1", "share_of_atoms": 0.476, "formation_energy_eV_per_atom": -0.557, "structure_is_from": "Alexandria"}, {"formula": "Mn2P", "space_group": "Pnma", "share_of_atoms": 0.429, "formation_energy_eV_per_atom": -0.553, "structure_is_by_analogy": true}, {"formula": "MnRu", "space_group": "Pm-3m", "share_of_atoms": 0.095, "formation_energy_eV_per_atom": -0.122, "structure_is_by_analogy": true}], "energy_above_that_mixture_meV_per_atom": 87}, "notes_on_the_results": {"notes": ["The crystal's relaxation began in space group P-62m with 9 atoms in the primitive cell, and didn't keep that symmetry.", "Through its 4 P, each Mn shares edges with 2 Mn and 6 Ru, and corners with 10 Mn (Mn–P–Mn 95 to 146°) and 6 Ru. Through its 5 P, each Ru shares edges with 6 Mn and 6 Ru, and corners with 6 Mn and 10 Ru (Ru–P–Ru 105 to 146°).", "The formation energy is relative to antiferromagnetic δ-Mn (lower in r²SCAN than its usual form), hcp Ru and black P (measured enthalpies usually start from red P or else from white P, which lies higher).", "The crystal lies 250 meV per atom above another structure of this formula, one built by analogy with a form of MnFeP, in space group Pnma. That structure has a formation energy of −0.676 eV per atom and 13.5 Å³ per atom, and is listed with 12 atoms in its primitive cell. On its own mesh of k-points, that structure's gap is 0.1 eV in r²SCAN (a full calculation may find another magnetic order, and a gap that differs by about 1 eV).", "The Mn₂P in the mixture lies 18 meV per atom below a measured form, which is in space group P-62m (COD 1539073)."]}, "run_times": {"relaxation_and_ground_state": ["The learned potential PET-OMat, first guess at the structure, which DFT may not use (9 atoms): 13 s on 4 vCPUs (AMD EPYC).", "r²SCAN single point, 14 runs (9 atoms): from 16 s (539 k-points, light settings) to 63 s (539 k-points, spin-polarised, light settings) on 4 vCPUs (Intel Xeon), summing to 8.7 min.", "r²SCAN single point, 19 runs (spin-polarised): from 9 s (18 atoms, 245 k-points, light settings) to 44 s (18 atoms, 392 k-points) on 16 vCPUs, summing to 8.0 min.", "r²SCAN relaxation, 8 runs (spin-polarised): from 12 s (9 atoms, 490 k-points, 6 steps) to 2.4 min (18 atoms, 245 k-points, 11 steps) on 16 vCPUs, summing to 8.2 min.", "r²SCAN relaxation (9 atoms, 490 k-points, 7 steps): 35 s on 4 vCPUs (Intel Xeon).", "r²SCAN single point, 2 runs (9 atoms, spin-polarised, light settings): 5.2 min (480 k-points) and 5.8 min (490 k-points) on 4 vCPUs (Intel Xeon).", "r²SCAN single point, 39 runs (spin-polarised): from 23 s (9 atoms, 320 k-points, light settings) to 5.5 min (9 atoms, 1,053 k-points) on 4 vCPUs (Intel Xeon), summing to 75 min.", "r²SCAN single point, 2 runs (18 atoms, 960 k-points, spin-polarised): 2.7 to 4.3 min each on 16 vCPUs (Intel Xeon).", "r²SCAN relaxation, 11 runs (spin-polarised): from 56 s (9 atoms, 396 k-points, 7 steps) to 7.4 min (18 atoms, 180 k-points, 10 steps) on 4 vCPUs (Intel Xeon), summing to 37 min.", "r²SCAN relaxation, 4 runs (spin-polarised): from 36 s (18 atoms, 180 k-points, 2 steps) to 2.7 min (9 atoms, 768 k-points, 5 steps) on 16 vCPUs (Intel Xeon), summing to 6.5 min.", "r²SCAN single point with band energies (18 atoms, 432 k-points, bands at 274 k-points, spin-polarised): 3.0 min on 16 vCPUs (Intel Xeon).", "Together these used 18 vCPU-hours."]}}